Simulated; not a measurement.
{"formula": "CdGeP2", "space_group": "I-42d", "property": "the gap in a hybrid made for molecules, with unscreened exchange at long range", "method": {"name": "a long-range corrected hybrid, starting from the crystal as relaxed in r²SCAN", "program": "dft", "settings": {"hybrid": "CAM-B3LYP"}, "run_in": "CAM-B3LYP", "as_run": ["The DFT code calculated the crystal as relaxed in r²SCAN, with no atom moved, in CAM-B3LYP, which has 19% exact exchange at short range and 65% at long range, with parameters fitted to molecules."], "in_general": "CAM-B3LYP (Yanai et al., 2004) and LC-ωPBE (Vydrov and Scuseria, 2006) lack a crystal's screening. Spin–orbit coupling and zero-point motion are left out. Allowing for those, in our tests CAM-B3LYP's gaps were 1 to 3 eV too wide in semiconductors and main-group oxides, and LC-ωPBE's 4 to 5, reaching 5 and 7 with partly filled d shells. CAM-B3LYP was within about 1 eV in alkali halides and alkaline-earth fluorides. The DFT code gives the levels and the moments. Our own scripts find the band edges, taking levels between the k-mesh's points from a like hybrid of shorter range."}, "notes": ["The DFT code calculated the crystal as relaxed in r²SCAN, with no atom moved, in CAM-B3LYP, which has 19% exact exchange at short range and 65% at long range, with parameters fitted to molecules."], "structure": {"cell": {"a": 5.76, "c": 10.828}, "sites": [["Cd", "4a", 0, 0, 0], ["Ge", "4b", 0, 0, 0.5], ["P", "8d", 0.2834, 0.25, 0.125]], "relaxed_in": "r²SCAN", "starting_structure": "a measured one from the Crystallography Open Database"}, "values": {"band_gap_by_CAM-B3LYP_in_eV": 4.04}, "notes_on_the_results": {"notes": ["Band gap (CAM-B3LYP): 4.04 eV, direct, at Γ. r²SCAN's own gap is 1.25 eV, and direct."]}, "run_times": {"this_calculation": ["CAM-B3LYP single point (8 atoms, 75 k-points): 16 s on 16 vCPUs (AMD EPYC).", "The DFT code, double-range-separated hybrid single point with band energies (8 atoms, 75 k-points, bands at 3 k-points): 47 s on 16 vCPUs (Intel Xeon).", "Together these used 17 vCPU-minutes."]}}